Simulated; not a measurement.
{"formula": "SmZn2", "space_group": "Imma", "property": "electric field gradients and quadrupole couplings", "method": {"name": "r²SCAN", "program": "our DFT code", "known_error": "In our tests on 74 crystals, 83 quadrupole couplings of various elements lay typically 10% from the measured ones, and within 25% four times in five, though small ones can be far off."}, "notes": ["The gradients are for atoms at rest. Vzz is the tensor's principal value of largest size. A coupling is the size of eQVzz/h, for the isotope's tabulated quadrupole moment Q (Stone, IAEA, INDC(NDS)-0833, 2021).", "In our tests on five metals of lanthanides with 4f in the core, each relaxed in both codes, our DFT code's and VASP's gradients at atoms other than the lanthanide and Pt differed by up to a quarter, and small ones and their asymmetries by more.", "Any hyperfine field from the 4f moments of Sm is left out.", "The remaining notes are on the crystal's structure and ground state.", "Sm is calculated as trivalent, with its 4f electrons held in the core, so their moment and levels are left out. Its PAW file is pslibrary's, regenerated with an added f projector that was set by agreement with VASP."], "caution": "The crystal's structure or ground state is in some doubt; see the notes after the results.", "values": {"sites": {"Sm": {"Vzz_1e21_V_per_m2": null}, "Zn": {"Vzz_1e21_V_per_m2": 3.41, "asymmetry": 0.17, "Vzz_axis": "at 83° to its shortest bond (to Zn)", "isotope": "67Zn", "quadrupole_coupling_size_MHz": 10.1, "highest_NQR_line_MHz": 3.0}}}, "structure": {"cell": {"a": 4.517, "b": 7.32, "c": 7.437}, "sites": [["Sm", "4e", 0, 0.25, 0.037], ["Zn", "8h", 0, 0.0527, 0.6653]], "relaxed_in": "r²SCAN", "starting_structure": "a measured one from the Crystallography Open Database"}, "ground_state": {"method": "r²SCAN", "program": "our DFT code", "energy_above_hull_meV_per_atom": 0, "magnetic_order_without_4f_moments": "none"}, "notes_on_the_results": {"notes": ["In 10²¹ V/m², Vzz comes out as +9.02 (asymmetry 0.73) at Sm. That isn't given as a value, since the 4f electrons are frozen as a round shell, which leaves out their own gradient.", "The remaining notes are on the crystal's structure and ground state.", "Learned potentials relaxed some other structures of this formula and put them higher, and DFT didn't calculate them, so one may still be lower."]}, "run_times": {"this_property": ["Our DFT code, r²SCAN single point with electric field gradients (6 atoms, 3,456 k-points): 13 s on 16 vCPUs (AMD EPYC).", "Our DFT code, r²SCAN single point with electric field gradients (6 atoms, 1,440 k-points): 24 s on 4 vCPUs (AMD EPYC).", "Together these used 5.1 vCPU-minutes."]}}